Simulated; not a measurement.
{"formula": "Mg3In2Se6", "space_group": "R3", "property": "surface energy and band edges", "of": {"face": "(1 0 -1 4)", "terminations": ["half a plane of Mg, with 2 Se at 0.54 Å beneath it as cut", "half a plane of Mg, with Se at 0.69 Å beneath it as cut"]}, "method": {"name": "r²SCAN+rVV10 on a slab, with HSE06 for the band edges that are marked so", "program": "dft", "known_error": "We haven't tested such a face's values against measurement."}, "notes": ["The cut leaves half of one plane on each side, and a face that ends in a whole plane can have very different values.", "The cut breaks 5.2 Mg–Se (2.48 to 2.60 Å) and 2.6 In–Se (2.60 to 2.61 Å) bonds per nm², for the two new faces together.", "The slab's two sides differ, so its energy and stress are their means, and any pair of numbers is in the order of the terminations.", "The slab is bare and stoichiometric. A learned potential (PET-OMat) chose its cut and starting positions, from which r²SCAN+rVV10 relaxed it, with its middle held. A reconstruction may have been missed.", "The remaining notes are on the crystal's structure and ground state.", "The gap in r²SCAN+rVV10 is typically 20 to 30% too narrow, by our tests."], "caution": "Some of these results are doubtful; see the notes after them.", "values": {"mean_surface_energy_J_per_m2": 0.65, "ionisation_energy_eV": null, "electron_affinity_eV": null, "mean_tensile_surface_stress_averaged_over_directions_N_per_m": 0.3, "outer_atoms_move_out_from_slab_middle_A": [{"Mg": -2.0}, {"Mg": -1.77}]}, "structure": {"cell": {"a": 7.226, "c": 20.198}, "sites": [["Mg", "9b", 0.0021, 0.3171, 0], ["In", "3a", 0, 0, 0.1636], ["In", "3a", 0, 0, 0.4993], ["Se", "3a", 0, 0, 0.2941], ["Se", "3a", 0, 0, 0.6287], ["Se", "3a", 0, 0, 0.9525], ["Se", "9b", 0.0223, 0.3542, 0.4614]], "relaxed_in": "r²SCAN+rVV10", "starting_structure": "a calculated one, made by putting other elements into a structure from the Materials Project or the Crystallography Open Database and relaxing it with the learned potential PET-OMat", "slab": {"atoms": 110, "thickness_A": 19.6, "surface_cell": {"a": 10.72, "b": 14.45, "gamma": 90.0}}}, "ground_state": {"method": "r²SCAN+rVV10", "program": "dft", "energy_above_hull_meV_per_atom": 39, "magnetic_order": "none"}, "notes_on_the_results": {"notes": ["Once relaxed, the slab seems to have an electric field inside, which tilts its levels from one face to the other. So its levels are unreliable, and aren't given as values.", "Relaxing forms new Mg–Se bonds of 2.60 Å in place of severed ones.", "It moves Mg atoms by up to 3.1 Å, so the values are of a face that has rearranged, and may no longer end as it was cut.", "The surface stress isn't converged with thickness: a thinner slab gives 0.0 N/m.", "Another cut of this face, which the learned potential puts about as low or lower, wasn't calculated to the end or failed a check."]}, "run_times": {"this_property": ["The learned potential PET-OMat, first guess at the structure, which DFT may not use (11 atoms): 13 s on 4 vCPUs (Intel Xeon).", "The learned potential PET-OMat, screening and relaxations of candidate slabs, 4 runs (at most 128 atoms): from 67 s (1 face) to 4.5 min (13 faces) on 16 vCPUs, summing to 8.0 min.", "r²SCAN+rVV10 single point, 32 runs: from 14 s (22 atoms, 24 k-points) to 11 min (110 atoms, 24 k-points, cell with vacuum) on 16 vCPUs (Intel Xeon), summing to 65 min.", "r²SCAN+rVV10 single point, 2 runs (11 atoms): 19 s (42 k-points) and 24 s (45 k-points) on 4 vCPUs (Intel Xeon).", "r²SCAN+rVV10 single point, 3 runs: from 36 s to 61 s (both of those: 33 atoms, 6 k-points, cell with vacuum) on 4 vCPUs, summing to 2.4 min.", "r²SCAN+rVV10 relaxation in a fixed cell (33 atoms, 6 k-points, cell with vacuum, 5 steps): 37 s on 16 vCPUs (AMD EPYC).", "r²SCAN+rVV10 relaxation in a fixed cell (33 atoms, 6 k-points, cell with vacuum, 7 steps): 5 s on one H100 GPU.", "r²SCAN+rVV10 relaxation in a fixed cell, 7 runs (cell with vacuum): from 73 s (55 atoms, 6 k-points, 6 steps) to 12 min (110 atoms, 6 k-points, 14 steps) on 16 vCPUs (Intel Xeon), summing to 28 min.", "r²SCAN+rVV10 single point with band energies, 3 runs (6 k-points, cell with vacuum): from 2.2 min (55 atoms, bands at 17 k-points) to 6.2 min (110 atoms, bands at 14 k-points) on 16 vCPUs (Intel Xeon), summing to 11 min.", "r²SCAN+rVV10 single point with band energies, 2 runs (11 atoms, bands at 1 k-point): 8 s (25 k-points) and 11 s (50 k-points) on 4 vCPUs (Intel Xeon).", "HSE06 single point, 5 runs: from 52 s (11 atoms, 50 k-points) to 14 min (66 atoms, 4 k-points, cell with vacuum) on 16 vCPUs (Intel Xeon), summing to 24 min.", "Together these used 37 vCPU-hours and 5 s of an H100.", "These runs were for 7 cuts of its faces together."]}}